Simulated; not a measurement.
{"formula": "GaAs", "crystal": "GaAs", "space_group": "F-43m", "property": "how much a point defect lowers the lattice thermal conductivity", "of": {"defect": "Ti between the atoms", "charge": 1, "unpaired_electrons": 3, "masses_amu": {"Ti": 47.9}, "1e20_per_cm3_as_percent_of_the_atoms": 0.23}, "series": ["Defects between the atoms in GaAs, at a charge of +1, as scatterers of heat", "Ti between the atoms in GaAs, at each charge, as a scatterer of heat", "Ti between the atoms in different crystals, at a charge of +1, as a scatterer of heat"], "method": {"programs": "VASP 6.6.1 for the forces, phono3py 4.13 for three-phonon scattering and the Boltzmann equation, FourPhonon 1.3 for four-phonon scattering, and our own scripts for the sum over the three lowest branches, isotope scattering (by Tamura's formula), relaxations, force constants and T-matrix", "steps": ["The defect's spin and starting structure were taken from a separate search of ours in VASP, among several structures.", "It was relaxed in r²SCAN in supercells of 64 and 216 sites, and from r²SCAN's structure in HSE06 and in PBEsol in 64, each at that method's own lattice constants, in a uniform background charge, with its spin held. Since one k-point can distort a defect in the small supercell, r²SCAN relaxed it there with 4 symmetric ones, and the force that one alone then leaves was taken out of the other two methods' relaxations. Its distances and stretching constants are given for the large supercell in r²SCAN, and for the small one in the other two. ", "In each of those, force constants were calculated for the guest and its first neighbours, and for any far-moved or spin-bearing atoms and their neighbours, by moves of ±0.02 Å, with symmetry used for equivalent atoms. HSE06 and PBEsol take the change from the small supercell to the large one from r²SCAN. Further out, to about 11 Å, the change in the force constants comes from the defect's strain and the pure crystal's third-order constants.", "Each phonon's rate of scattering is the T-matrix's, which holds to all orders for one defect in an endless crystal (after Mingo and others, 2010). It's averaged over the defect's orientations, multiplied by the concentration, and added to the phonon's other rates. A rate that is given for a frequency is a weighted mean over the phonons within about 12% of it, each scaled to it as the fourth power (or within about 20% and as the square, for the pure crystal's). So near a sharp resonance it can be far from the rate at that very frequency. Mass and bonds interfere, so their separate parts don't add up to the whole. A resonance here is a frequency at which one scattering channel's phase shift rises through an odd multiple of π/2, where that channel scatters as strongly as it can. It may be sharp or very broad, and is counted only if the shift goes on by at least 0.1π before it falls back. The shifts are found with the crystal's spectrum smoothed over about 0.2% of its highest frequency, so a resonance that needs a sharper feature of that spectrum, such as a flat band's edge, isn't counted. In 200 tests on coarser grids of frequencies and wavevectors, 96% gave the same result within 3%. In the others the lowest resonance moved by up to 60%, or was found on only one grid.", "The pure crystal was relaxed in each method, at 0 K and with no thermal expansion. HSE06's was relaxed in r²SCAN with the hybrid's change in the forces and stress added, as found in a supercell of 64 atoms.", "Its harmonic force constants come from moving each atom by ±0.02 Å, in r²SCAN in a supercell of 216 atoms. HSE06's and PBEsol's are those, plus the method's own difference from r²SCAN in 64 atoms. Each supercell has one k-point, away from Γ, and a cutoff of 420 eV. The host's Ga has its d shell in the PAW core. The dipoles' long-range part has VASP's Born charges in PBEsol, and the electronic permittivity in r²SCAN from our DFT code. It's multiplied by 1.01 in HSE06 and 0.88 in PBEsol, as fitted to their distant force constants.", "Its third- and fourth-order constants were fitted to the forces in small, randomly shaken supercells, in r²SCAN and in PBEsol. HSE06 has no fit of its own. It takes r²SCAN's, with the third order multiplied by 1.03, the ratio of the two methods' cubic forces in one shaken supercell.", "The conductivity is the lattice's alone, with three-phonon, four-phonon and natural isotope scattering, and is a mean over directions unless one is named. Relaxation times were summed over a mesh of 29,791 wavevectors, except in the three lowest branches, which our own script summed over 6,000 distinct ones that crowd towards Γ. There the three- and four-phonon rates are interpolated, with the three-phonon ones near Γ calculated on meshes two and four times as fine. For longer waves than were calculated, both are taken to fall as the square of the frequency. What the full solution of the Boltzmann equation adds to the relaxation times' result was taken from a mesh of 9,261 wavevectors, and the tunnelling between branches was added."], "known_error": "This method missed our pass mark against measurements at 300 K. For 11 impurities that give few free carriers, r²SCAN's added thermal resistivity is typically off by a factor of 1.6, either way, where the mark was 1.5. The worst three are off by 2.5 to 3, and the conductivity itself typically by 22%. Of 21 pairs of their samples that differ clearly, 15 are in the right order. A twelfth impurity gave no result. No interstitial is in that check. It's much worse for dopants that give free carriers. For five in Si, 3C-SiC and GaN, the measured added resistivity is typically four times r²SCAN's, and can be far more, probably because the carriers' own scattering is left out. So these values aren't those of a crystal with that many free carriers. The change in the force constants is cut off beyond the nearest atoms, in every method alike. Against r²SCAN's own forces for a frozen sound wave, on ten dopants, that put the bonds' part of the scattering off by about 10% in the middle of the acoustic band, and by a typical factor of 1.5 (2.7 at worst) at the lowest frequencies tested, either way. Against published calculations of 12 defects, r²SCAN's added resistivity is within 40% for nine. For three shallow dopants it's about two to four times smaller than theirs, which we haven't explained."}, "results": {"r²SCAN": {"mean_conductivity_at_300_K_without_free_carriers_W_per_m_K": {"pure": 43.2, "1e17 per cm³": 43.1, "1e18 per cm³": 42.9, "1e19 per cm³": 40.4, "1e20 per cm³": 28.8, "1e21 per cm³": 13.6}, "defects_per_cm3_that_lower_it_by": {"a tenth": 1.7e+19, "half": 2.7e+20}, "with_1e20_defects_per_cm3": {"fall_at_300_K_percent": 33, "added_thermal_resistivity_at_300_K_m_K_per_kW": 12, "conductivity_at_300_K_with_part_of_the_scattering_W_per_m_K": {"the change of the bonds alone, as if the guest had no mass": 29.6}, "other_conductivities_W_per_m_K": {"at 200 K": {"pure": 70.5, "with_defects": 41.2}, "at 400 K": {"pure": 30.7, "with_defects": 22.3}, "at 600 K": {"pure": 19.0, "with_defects": 15.3}, "with boundaries that limit free paths to 20 nm, at 300 K": {"pure": 7.19, "with_defects": 5.32}, "with boundaries that limit free paths to 100 nm, at 300 K": {"pure": 16.6, "with_defects": 10.6}, "with boundaries that limit free paths to 1000 nm, at 300 K": {"pure": 31.2, "with_defects": 19.4}}, "below_which_half_of_the_heat_is_carried_by_relaxation_times_at_300_K": {"frequency_THz": {"pure": 1.8}, "free_path_nm": {"pure": 190}}, "mean_scattering_rates_of_phonons_at_300_K_per_ns": {"0.5 THz": {"by_the_defects": 0.021, "by_their_bonds_alone": 0.015, "in_the_pure_crystal": 2.2}, "1 THz": {"by_the_defects": 0.42, "by_their_bonds_alone": 0.3, "in_the_pure_crystal": 4.8}, "1.5 THz": {"by_the_defects": 3.7, "by_their_bonds_alone": 2.8, "in_the_pure_crystal": 9.0}, "2 THz": {"by_the_defects": 42, "by_their_bonds_alone": 41, "in_the_pure_crystal": 30}, "3 THz": {"by_the_defects": 80, "by_their_bonds_alone": 84, "in_the_pure_crystal": 49}, "4 THz": {"by_the_defects": 100, "by_their_bonds_alone": 36, "in_the_pure_crystal": 85}}}, "lowest_resonance": {"frequency_THz": 3.6}, "the_guest's_neighbours": [{"to": "4 Ga", "distance_Å": 2.63, "stretching_constant_eV_per_Å2": 3.7}, {"to": "6 As", "distance_Å": 2.86, "stretching_constant_eV_per_Å2": 2.1}], "principal_stiffnesses_against_moving_that_atom_alone_eV_per_Å2": {"Ti": [7.4, 7.4, 7.4]}}, "HSE06": {"mean_conductivity_at_300_K_without_free_carriers_W_per_m_K": {"pure": 46.9, "1e17 per cm³": 46.9, "1e18 per cm³": 46.6, "1e19 per cm³": 44.0, "1e20 per cm³": 31.7, "1e21 per cm³": 15.3}, "defects_per_cm3_that_lower_it_by": {"a tenth": 1.8e+19, "half": 2.9e+20}, "with_1e20_defects_per_cm3": {"fall_at_300_K_percent": 32, "added_thermal_resistivity_at_300_K_m_K_per_kW": 10, "conductivity_at_300_K_with_part_of_the_scattering_W_per_m_K": {"the change of the bonds alone, as if the guest had no mass": 32.7}, "other_conductivities_W_per_m_K": {"at 200 K": {"pure": 76.5, "with_defects": 45.6}, "at 400 K": {"pure": 33.4, "with_defects": 24.5}, "at 600 K": {"pure": 20.8, "with_defects": 16.8}, "with boundaries that limit free paths to 20 nm, at 300 K": {"pure": 7.42, "with_defects": 5.51}, "with boundaries that limit free paths to 100 nm, at 300 K": {"pure": 17.3, "with_defects": 11.2}, "with boundaries that limit free paths to 1000 nm, at 300 K": {"pure": 33.3, "with_defects": 20.9}}, "below_which_half_of_the_heat_is_carried_by_relaxation_times_at_300_K": {"frequency_THz": {"pure": 1.8}, "free_path_nm": {"pure": 220}}, "mean_scattering_rates_of_phonons_at_300_K_per_ns": {"0.5 THz": {"by_the_defects": 0.017, "by_their_bonds_alone": 0.012, "in_the_pure_crystal": 1.9}, "1 THz": {"by_the_defects": 0.34, "by_their_bonds_alone": 0.23, "in_the_pure_crystal": 4.4}, "1.5 THz": {"by_the_defects": 2.9, "by_their_bonds_alone": 2.1, "in_the_pure_crystal": 7.9}, "2 THz": {"by_the_defects": 35, "by_their_bonds_alone": 34, "in_the_pure_crystal": 27}, "3 THz": {"by_the_defects": 83, "by_their_bonds_alone": 85, "in_the_pure_crystal": 50}, "4 THz": {"by_the_defects": 52, "by_their_bonds_alone": 26, "in_the_pure_crystal": 70}}}, "lowest_resonance": {"frequency_THz": 3.7}, "the_guest's_neighbours": [{"to": "4 Ga", "distance_Å": 2.62, "stretching_constant_eV_per_Å2": 3.7}, {"to": "6 As", "distance_Å": 2.85, "stretching_constant_eV_per_Å2": 2.3}], "principal_stiffnesses_against_moving_that_atom_alone_eV_per_Å2": {"Ti": [7.7, 7.7, 7.7]}}, "PBEsol": {"mean_conductivity_at_300_K_without_free_carriers_W_per_m_K": {"pure": 36.9, "1e17 per cm³": 36.9, "1e18 per cm³": 36.7, "1e19 per cm³": 34.7, "1e20 per cm³": 25.4, "1e21 per cm³": 12.7}, "defects_per_cm3_that_lower_it_by": {"a tenth": 1.8e+19, "half": 3.2e+20}, "with_1e20_defects_per_cm3": {"fall_at_300_K_percent": 31, "added_thermal_resistivity_at_300_K_m_K_per_kW": 12, "conductivity_at_300_K_with_part_of_the_scattering_W_per_m_K": {"the change of the bonds alone, as if the guest had no mass": 26.1}, "other_conductivities_W_per_m_K": {"at 200 K": {"pure": 61.0, "with_defects": 36.9}, "at 400 K": {"pure": 26.2, "with_defects": 19.5}, "at 600 K": {"pure": 16.1, "with_defects": 13.2}, "with boundaries that limit free paths to 20 nm, at 300 K": {"pure": 6.14, "with_defects": 4.62}, "with boundaries that limit free paths to 100 nm, at 300 K": {"pure": 13.6, "with_defects": 8.97}, "with boundaries that limit free paths to 1000 nm, at 300 K": {"pure": 25.8, "with_defects": 16.5}}, "below_which_half_of_the_heat_is_carried_by_relaxation_times_at_300_K": {"frequency_THz": {"pure": 1.6}, "free_path_nm": {"pure": 250}}, "mean_scattering_rates_of_phonons_at_300_K_per_ns": {"0.5 THz": {"by_the_defects": 0.025, "by_their_bonds_alone": 0.018, "in_the_pure_crystal": 1.9}, "1 THz": {"by_the_defects": 0.54, "by_their_bonds_alone": 0.38, "in_the_pure_crystal": 5.0}, "1.5 THz": {"by_the_defects": 8.1, "by_their_bonds_alone": 6.9, "in_the_pure_crystal": 11}, "2 THz": {"by_the_defects": 62, "by_their_bonds_alone": 62, "in_the_pure_crystal": 44}, "3 THz": {"by_the_defects": 69, "by_their_bonds_alone": 73, "in_the_pure_crystal": 70}, "4 THz": {"by_the_defects": 150, "by_their_bonds_alone": 57, "in_the_pure_crystal": 130}}}, "lowest_resonance": {"frequency_THz": 2.0}, "the_guest's_neighbours": [{"to": "4 Ga", "distance_Å": 2.63, "stretching_constant_eV_per_Å2": 3.7}, {"to": "6 As", "distance_Å": 2.84, "stretching_constant_eV_per_Å2": 1.8}], "principal_stiffnesses_against_moving_that_atom_alone_eV_per_Å2": {"Ti": [6.6, 6.6, 6.6]}}}, "agreement": "At 300 K, 1e20 of these defects per cm³ lower the mean conductivity by 33% in r²SCAN, 32% in HSE06 and 31% in PBEsol. So the methods roughly agree on the added resistivity, whose largest value is 1.21 times the smallest. The lowest resonance is at 3.6 THz in r²SCAN, 3.7 THz in HSE06 and 2.0 THz in PBEsol.", "structure": {"host": {"cell_in_Å": {"r²SCAN": {"a": 5.672}, "HSE06": {"a": 5.667}, "PBEsol": {"a": 5.683}}, "sites_in_r²SCAN": [["Ga", "4a", 0.0, 0.0, 0.0], ["As", "4c", 0.25, 0.25, 0.25]], "starting_structure": "a measured one from the Crystallography Open Database"}, "the_guest's_place_in_r²SCAN_as_fractions_of_the_cell": [0.25, 0.25, 0.75], "nearby_atoms_in_r²SCAN_in_Å_from_the_guest_with_x_along_a_and_y_in_the_plane_of_a_and_b": [["Ti", 0.0, 0.0, 0.0], ["Ga", -1.52, -1.52, 1.52], ["Ga", 1.52, 1.52, 1.52], ["Ga", -1.52, 1.52, -1.52], ["Ga", 1.52, -1.52, -1.52], ["As", 0.0, 0.0, 2.86], ["As", -2.86, 0.0, 0.0], ["As", 0.0, 2.86, 0.0], ["As", 0.0, -2.86, 0.0], ["As", 2.86, 0.0, 0.0], ["As", 0.0, 0.0, -2.86]]}, "notes": {"on all the methods": ["These values are for this defect alone, spread at random, with no clusters or precipitates. The higher concentrations may be far more than the crystal can dissolve.", "A charged defect comes with free carriers or with other defects that balance its charge, and their own scattering is left out, as is any heat that carriers conduct. For a shallow dopant, the free carriers can scatter more than the dopant does.", "The charge's pull on the ions is included only within the supercell. In 16 tests in r²SCAN, carrying it on to 11 Å by Coulomb's law typically raised the added resistivity by about 10% (from −4 to +21%), so it's probably a little low here, unless other charges screen that pull. The rates at the lowest frequencies typically rose by half, and at most nearly threefold, while some others fell. In 56 more tests it moved the lowest resonance by over 10% in about a tenth, and at most by a factor of two.", "Scattering by the defect's spin, or by its hopping between equivalent distortions, is left out.", "Spin–orbit coupling is left out.", "In r²SCAN, the added resistivity at 1e20 per cm³ changes by 0.98% without the finest mesh of wavevectors, by relaxation times.", "The pure crystal's own force constants and scattering rates were calculated once beforehand, in 113 core-hours, which the runs below leave out.", "VASP prints its BRMIX warning once in a charged cell's first, rough run, since that starts from neutral atoms' density. That one is harmless."]}, "run_times": ["r²SCAN relaxation in VASP, 2 runs (65 to 217 atoms): 963 to 3,500 s each on 32 vCPUs (Intel Xeon).", "r²SCAN relaxation in VASP (65 atoms): 116 s on 16 vCPUs (Intel Xeon).", "r²SCAN force constants in VASP (65 atoms): 1,386 s on 16 vCPUs (AMD EPYC).", "the change in the force constants, and the supercell's stability, 4 runs: 1 to 2 s each on 4 vCPUs (AMD EPYC).", "r²SCAN force constants in VASP, 3 runs (217 atoms): 2,296 to 5,274 s each on 32 vCPUs (Intel Xeon).", "the T-matrix, and the Boltzmann equation in phono3py, 3 runs: 272 to 296 s each on 16 vCPUs (Intel Xeon).", "the scattering's phase shifts, for any resonances, 3 runs: 70 to 93 s each on 16 vCPUs (AMD EPYC).", "HSE06 relaxation in VASP (65 atoms): 547 s on 16 vCPUs (Intel Xeon).", "HSE06 single point, with the orbitals' phases, in VASP (65 atoms): 440 s on 16 vCPUs (Intel Xeon).", "HSE06 force constants in VASP, 3 runs (65 atoms): 1,475 to 2,183 s each on 16 vCPUs (AMD EPYC, Intel Xeon).", "PBEsol relaxation in VASP (65 atoms): 133 s on 16 vCPUs (AMD EPYC).", "PBEsol force constants in VASP (65 atoms): 689 s on 16 vCPUs (Intel Xeon)."]}